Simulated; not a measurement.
{"formula": "Mg3Ti2O7", "space_group": "Cmc2_1", "property": "Raman spectrum", "method": {"name": "harmonic modes at Γ, from force constants, Born charges and Raman tensors by perturbation theory in r²SCAN, with Placzek's formula for a powder's areas at 532 nm and 300 K, off resonance", "program": "The DFT code, with our own scripts for the modes, their symmetries and their areas", "known_error": "In our tests on 40 insulators, half of 110 measured Raman lines were met within 1.4%, and nine in ten within 7%; the line of largest area was the one that is measured strongest in 8 of 10 crystals (whose spectra we took from memory), and no efficiency was set against a measured one."}, "notes": ["Strongest means of largest area. Widths aren't calculated, and a narrow line may stand taller.", "Only a few kinds of bond are examined in naming a mode's motion, so it may also stretch others.", "The remaining notes are on the crystal's structure and ground state.", "In a wide-gap oxide of Ti, V, Nb, Ta, Mo or W, the gap in r²SCAN is typically 0 to 15% below the measured edge of absorption, by our tests."], "caution": "Some of these results are doubtful; see the notes after them.", "values": {"lines_allowed_by_symmetry": 69, "strongest_line_cm-1": 220, "strongest_line_percent_of_area": 12, "strongest_line_efficiency_1e-9_per_cm_per_sr": 320, "total_efficiency_1e-9_per_cm_per_sr": 2800, "lines": [{"frequency_cm-1": 71, "symmetry": "B1", "area_percent_of_strongest": 10, "kinetic_energy_and_motion": "O 66%, Mg 23%"}, {"frequency_cm-1": 116, "symmetry": "A2", "area_percent_of_strongest": 2, "kinetic_energy_and_motion": "Ti 69%, O 17%"}, {"frequency_cm-1": 121, "symmetry": "A1", "area_percent_of_strongest": 71, "kinetic_energy_and_motion": "Mg 40%, O 35%, Ti 25%"}, {"frequency_cm-1": 153, "symmetry": "B1", "area_percent_of_strongest": 4, "kinetic_energy_and_motion": "Ti 71%, Mg 19%"}, {"frequency_cm-1": 170, "symmetry": "B2", "area_percent_of_strongest": 55, "kinetic_energy_and_motion": "Ti 64%, O 30%; stretches Ti–O"}, {"frequency_cm-1": 173, "symmetry": "A1", "area_percent_of_strongest": 31, "kinetic_energy_and_motion": "O 54%, Mg 44%"}, {"frequency_cm-1": 185, "symmetry": "A2", "area_percent_of_strongest": "<1", "kinetic_energy_and_motion": "Mg 38%, O 36%, Ti 26%"}, {"frequency_cm-1": 188, "symmetry": "A2", "area_percent_of_strongest": 3, "kinetic_energy_and_motion": "O 49%, Mg 34%, Ti 18%"}, {"frequency_cm-1": 188, "symmetry": "B2", "area_percent_of_strongest": 24, "kinetic_energy_and_motion": "Mg 59%, Ti 21%, O 19%"}, {"frequency_cm-1": 203, "symmetry": "A2", "area_percent_of_strongest": 4, "kinetic_energy_and_motion": "Ti 51%, Mg 32%, O 17%"}, {"frequency_cm-1": 220, "symmetry": "A1", "area_percent_of_strongest": 100, "kinetic_energy_and_motion": "Ti 44%, O 38%, Mg 18%"}, {"frequency_cm-1": 222, "symmetry": "A1", "area_percent_of_strongest": 49, "kinetic_energy_and_motion": "O 39%, Ti 36%, Mg 25%"}, {"frequency_cm-1": 224, "symmetry": "B2", "area_percent_of_strongest": 44, "kinetic_energy_and_motion": "O 56%, Mg 36%"}, {"frequency_cm-1": 229, "symmetry": "B2", "area_percent_of_strongest": 10, "kinetic_energy_and_motion": "Mg 49%, O 45%"}, {"frequency_cm-1": 236, "symmetry": "B1", "area_percent_of_strongest": 10, "kinetic_energy_and_motion": "O 40%, Mg 36%, Ti 25%; stretches Mg–O"}, {"frequency_cm-1": 241, "symmetry": "A2", "area_percent_of_strongest": "<1", "kinetic_energy_and_motion": "Mg 61%, O 21%, Ti 18%"}, {"frequency_cm-1": 246, "symmetry": "A1", "area_percent_of_strongest": 19, "kinetic_energy_and_motion": "Mg 54%, O 35%"}, {"frequency_cm-1": 257, "symmetry": "A2", "area_percent_of_strongest": "<1", "kinetic_energy_and_motion": "O 54%, Mg 40%"}, {"frequency_cm-1": 266, "symmetry": "B1", "area_percent_of_strongest": 8, "kinetic_energy_and_motion": "O 53%, Mg 27%, Ti 20%"}, {"frequency_cm-1": 270, "symmetry": "B2", "area_percent_of_strongest": 5, "kinetic_energy_and_motion": "Mg 59%, O 28%; stretches Mg–O"}, {"frequency_cm-1": 290, "symmetry": "B1", "area_percent_of_strongest": 4, "kinetic_energy_and_motion": "Mg 49%, O 40%"}, {"frequency_cm-1": 296, "symmetry": "A1", "area_percent_of_strongest": 48, "kinetic_energy_and_motion": "Mg 48%, O 44%"}, {"frequency_cm-1": 302, "symmetry": "B1", "area_percent_of_strongest": 1, "kinetic_energy_and_motion": "Mg 53%, O 43%; stretches Mg–O"}, {"frequency_cm-1": 304, "symmetry": "A1", "area_percent_of_strongest": 19, "kinetic_energy_and_motion": "O 56%, Mg 42%; stretches Mg–O"}, {"frequency_cm-1": 305, "symmetry": "B2", "area_percent_of_strongest": 9, "kinetic_energy_and_motion": "O 50%, Mg 46%"}, {"frequency_cm-1": 328, "symmetry": "A1", "area_percent_of_strongest": 27, "kinetic_energy_and_motion": "O 51%, Ti 30%, Mg 19%; stretches Mg–O"}, {"frequency_cm-1": 331, "symmetry": "A2", "area_percent_of_strongest": 1, "kinetic_energy_and_motion": "O 46%, Mg 38%, Ti 16%"}, {"frequency_cm-1": 332, "symmetry": "B2", "area_percent_of_strongest": 32, "kinetic_energy_and_motion": "Mg 81%; stretches Mg–O"}, {"frequency_cm-1": 342, "symmetry": "B1", "area_percent_of_strongest": 1, "kinetic_energy_and_motion": "O 56%, Mg 32%; stretches Mg–O"}, {"frequency_cm-1": 358, "symmetry": "B1", "area_percent_of_strongest": "<1", "kinetic_energy_and_motion": "Mg 35%, O 34%, Ti 32%"}, {"frequency_cm-1": 358, "symmetry": "A1", "area_percent_of_strongest": 5, "kinetic_energy_and_motion": "O 49%, Mg 48%"}, {"frequency_cm-1": 360, "symmetry": "B2", "area_percent_of_strongest": 10, "kinetic_energy_and_motion": "O 67%, Ti 19%"}, {"frequency_cm-1": 363, "symmetry": "A2", "area_percent_of_strongest": 7, "kinetic_energy_and_motion": "Mg 51%, O 30%, Ti 19%"}, {"frequency_cm-1": 371, "symmetry": "B2", "area_percent_of_strongest": "<1", "kinetic_energy_and_motion": "Ti 49%, O 27%, Mg 24%"}, {"frequency_cm-1": 385, "symmetry": "A2", "area_percent_of_strongest": "<1", "kinetic_energy_and_motion": "O 57%, Mg 42%; stretches Mg–O"}, {"frequency_cm-1": 401, "symmetry": "B1", "area_percent_of_strongest": 5, "kinetic_energy_and_motion": "O 68%, Ti 22%; stretches Ti–O and Mg–O"}, {"frequency_cm-1": 404, "symmetry": "A1", "area_percent_of_strongest": 6, "kinetic_energy_and_motion": "Mg 51%, O 47%; stretches Mg–O"}, {"frequency_cm-1": 407, "symmetry": "A2", "area_percent_of_strongest": "<1", "kinetic_energy_and_motion": "O 64%, Mg 26%; stretches Mg–O"}, {"frequency_cm-1": 415, "symmetry": "B2", "area_percent_of_strongest": 2, "kinetic_energy_and_motion": "O 72%, Mg 21%"}, {"frequency_cm-1": 421, "symmetry": "A1", "area_percent_of_strongest": 26, "kinetic_energy_and_motion": "O 88%"}, {"frequency_cm-1": 424, "symmetry": "B2", "area_percent_of_strongest": 10, "kinetic_energy_and_motion": "O 64%, Mg 25%; stretches Mg–O"}, {"frequency_cm-1": 425, "symmetry": "A1", "area_percent_of_strongest": 6, "kinetic_energy_and_motion": "Mg 49%, O 36%, Ti 15%; stretches Mg–O"}, {"frequency_cm-1": 436, "symmetry": "B1", "area_percent_of_strongest": 1, "kinetic_energy_and_motion": "O 41%, Mg 40%, Ti 19%; stretches Mg–O"}, {"frequency_cm-1": 441, "symmetry": "B1", "area_percent_of_strongest": 2, "kinetic_energy_and_motion": "O 80%, Mg 16%; stretches Mg–O"}, {"frequency_cm-1": 442, "symmetry": "A2", "area_percent_of_strongest": 5, "kinetic_energy_and_motion": "O 58%, Ti 36%; stretches Ti–O"}, {"frequency_cm-1": 445, "symmetry": "A1", "area_percent_of_strongest": 6, "kinetic_energy_and_motion": "O 81%; stretches Mg–O"}, {"frequency_cm-1": 457, "symmetry": "B2", "area_percent_of_strongest": 3, "kinetic_energy_and_motion": "O 78%, Mg 17%; stretches Mg–O"}, {"frequency_cm-1": 480, "symmetry": "A2", "area_percent_of_strongest": 3, "kinetic_energy_and_motion": "O 87%; stretches Ti–O"}, {"frequency_cm-1": 491, "symmetry": "A1", "area_percent_of_strongest": 13, "kinetic_energy_and_motion": "O 78%, Ti 17%"}, {"frequency_cm-1": 493, "symmetry": "B1", "area_percent_of_strongest": 3, "kinetic_energy_and_motion": "O 85%; stretches Ti–O"}, {"frequency_cm-1": 503, "symmetry": "A2", "area_percent_of_strongest": "<1", "kinetic_energy_and_motion": "O 93%; stretches Mg–O"}, {"frequency_cm-1": 510, "symmetry": "B2", "area_percent_of_strongest": 2, "kinetic_energy_and_motion": "O 86%; stretches Mg–O and Ti–O"}, {"frequency_cm-1": 511, "symmetry": "A2", "area_percent_of_strongest": 2, "kinetic_energy_and_motion": "O 91%"}, {"frequency_cm-1": 519, "symmetry": "B2", "area_percent_of_strongest": 1, "kinetic_energy_and_motion": "O 86%; stretches Mg–O"}, {"frequency_cm-1": 525, "symmetry": "B1", "area_percent_of_strongest": 3, "kinetic_energy_and_motion": "O 89%; stretches Ti–O"}, {"frequency_cm-1": 528, "symmetry": "A1", "area_percent_of_strongest": 25, "kinetic_energy_and_motion": "O 96%; stretches Mg–O and Ti–O"}, {"frequency_cm-1": 538, "symmetry": "B1", "area_percent_of_strongest": 1, "kinetic_energy_and_motion": "O 88%; stretches Mg–O and Ti–O"}, {"frequency_cm-1": 546, "symmetry": "B2", "area_percent_of_strongest": 4, "kinetic_energy_and_motion": "O 90%; stretches Mg–O"}, {"frequency_cm-1": 557, "symmetry": "A2", "area_percent_of_strongest": "<1", "kinetic_energy_and_motion": "O 97%; stretches Ti–O and Mg–O"}, {"frequency_cm-1": 566, "symmetry": "A1", "area_percent_of_strongest": 36, "kinetic_energy_and_motion": "O 85%; stretches Ti–O and Mg–O"}, {"frequency_cm-1": 573, "symmetry": "A2", "area_percent_of_strongest": 1, "kinetic_energy_and_motion": "O 84%; stretches Mg–O and Ti–O"}, {"frequency_cm-1": 575, "symmetry": "B2", "area_percent_of_strongest": 11, "kinetic_energy_and_motion": "O 76%, Ti 15%; stretches Ti–O"}, {"frequency_cm-1": 599, "symmetry": "A1", "area_percent_of_strongest": 12, "kinetic_energy_and_motion": "O 73%, Ti 24%; stretches Ti–O"}, {"frequency_cm-1": 605, "symmetry": "B1", "area_percent_of_strongest": 1, "kinetic_energy_and_motion": "O 78%, Ti 18%; stretches Ti–O"}, {"frequency_cm-1": 615, "symmetry": "B2", "area_percent_of_strongest": 3, "kinetic_energy_and_motion": "O 79%, Ti 16%; stretches Ti–O"}, {"frequency_cm-1": 726, "symmetry": "A1", "area_percent_of_strongest": 53, "kinetic_energy_and_motion": "O 75%, Ti 23%; stretches Ti–O"}, {"frequency_cm-1": 736, "symmetry": "B1", "area_percent_of_strongest": 2, "kinetic_energy_and_motion": "O 88%; stretches Ti–O"}, {"frequency_cm-1": 769, "symmetry": "B2", "area_percent_of_strongest": "<1", "kinetic_energy_and_motion": "O 97%; stretches Ti–O"}, {"frequency_cm-1": 776, "symmetry": "A2", "area_percent_of_strongest": "<1", "kinetic_energy_and_motion": "O 99%; stretches Ti–O"}], "optical_modes_by_where_symmetry_allows_them": {"Raman": "17A2", "Raman and infrared": "18A1 + 16B1 + 18B2"}, "mean_electronic_permittivity": 4.68}, "structure": {"cell": {"a": 17.729, "b": 5.131, "c": 5.316}, "sites": [["Mg", "4a", 0, 0.2411, 0], ["Mg", "8b", 0.1945, 0.2566, 0.1171], ["Ti", "8b", 0.1061, 0.2579, 0.5587], ["O", "4a", 0, 0.1358, 0.6073], ["O", "8b", 0.0798, 0.422, 0.2179], ["O", "8b", 0.1324, 0.0626, 0.8476], ["O", "8b", 0.2062, 0.3721, 0.4913]], "relaxed_in": "r²SCAN", "starting_structure": "a calculated one from the Alexandria database"}, "ground_state": {"method": "r²SCAN", "program": "dft", "energy_above_hull_meV_per_atom": 72, "magnetic_order": "none"}, "notes_on_the_results": {"notes": ["The line at 121 cm⁻¹ is 71% as strong as the strongest, so the calculation's error could make them change places.", "A spectrum might not resolve the strongest and the line at 221.6 cm⁻¹. As one line, they would have an efficiency of 480 × 10⁻⁹ per cm and steradian, but only vibrations that symmetry makes equal count as one line here.", "In the vibration at 220 cm⁻¹, with the largest move of an atom taken as 0.1 Å, the first-order changes of length include −0.09 to +0.11 Å for Ti–O (1.89 to 2.05 Å long, and changing most at 2.05) and −0.06 to +0.09 Å for Mg–O (2.00 to 2.32 Å long, and changing most at 2.16).", "For the three strongest lines, the sites with at least 15% of the kinetic energy are: Ti (44%) and O4 (19%) in the A1 line at 220 cm⁻¹; Ti (25%), Mg2 (22%) and Mg1 (18%) in the A1 line at 121 cm⁻¹; Ti (64%) in the B2 line at 170 cm⁻¹. An element's sites are numbered in the structure's order.", "Polar modes are given at their transverse frequencies, with only the Raman area that is scattered within about 15 cm⁻¹ of those. Their longitudinal and oblique waves scatter at other frequencies, up to 797 cm⁻¹, and are left out of the lines, the total and the shares.", "A separate calculation of its harmonic spectrum, by frozen waves, found no imaginary mode at its own wavevectors."]}, "run_times": {"this_property": ["r²SCAN DFPT Γ-point phonons, permittivity and Born charges with their ground state (24 atoms, 36 k-points, further k-points of its own for the field's response): 60 s on 16 vCPUs (AMD EPYC).", "r²SCAN DFPT Γ-point phonons with their ground state (24 atoms, 189 k-points): 2.1 min on 16 vCPUs (AMD EPYC).", "r²SCAN DFPT Raman tensors and χ⁽²⁾ with their ground state (24 atoms, 3×3×3 k-mesh, 4×4×4 k-mesh for the density and further k-points of its own for the field's response): 2.2 min on 16 vCPUs (AMD EPYC).", "Together these used 85 vCPU-minutes."]}}